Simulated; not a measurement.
{"fragment": "CH3OH", "formula": "CH4O", "covered_by": "I*, 6 in the cell, or 5.4 a nm²", "face": "Mo(321)", "about": "Part of a network of reactions for the thermal atomic layer deposition of Mo on itself. The slab was cut from the crystal at rev-vdW-DF2's lattice (a = 3.149 Å), and is 8.2 Å thick, with its lowest 45% of atoms held. It has narrow (110) terraces, between close-packed steps. In rev-vdW-DF2's tests of this slab with Cl, CO and an adatom, a finer k-mesh than the energies' moved an energy of adsorption by up to 0.02 eV (0.9%), a wider cell (where the site was the same) by 0.010 eV (0.5%), and more held layers by 0.007 eV (0.4%), where the percentages are of those energies' mean size.", "method": "Plane-wave PAW DFT in our DFT code. rev-vdW-DF2 made the structures and vibrations, from starts that learned potentials proposed, and r²SCAN+rVV10, optB88-vdW and RPBE are single points on those structures. optB88-vdW is close kin to rev-vdW-DF2, so their agreement shows little. RPBE has no dispersion, so it binds large fragments too weakly, to the slab and to each other. A star marks what is adsorbed. Energies are electronic, with no zero-point energy unless they say so. PET-MAD ran with D3 dispersion. The slab is Mo66, with its lowest 30 atoms held, in a cell of 1.11 nm² by 25 Å, with a dipole correction. Its k-mesh is 2×2 shifted for structures and 3×3 for energies, which are extrapolated from a Gaussian smearing of 0.2 eV. Each energy had a search for lower electronic states. rev-vdW-DF2's also tested for a magnet, and the other methods have spin only where it found one. In a bond or a structure the slab's atoms are marked (s) and the layer's (l), and z is from the slab's highest atom under the layer alone. Atoms count as bonded within 1.22 times the sum of their covalent radii plus 0.1 Å, and hollows of different stacking aren't told apart. Wavenumbers are with the slab held still, so by the reduced mass the stretch of a bond to one of its atoms is too low, by up to about half where that atom is much the lighter. The layer is held still too, so the stretch of a heavy atom's bond to one of its light atoms can be several times too low. The layer's copies are spectators, and whatever the equation names is added to them. Every structure has that same count, which stay whole on the slab but are arranged anew, and its energy is taken against the layer alone, as its own search arranged it, which needn't be the lowest way. What is added can squeeze the spectators into the rest of a small cell, which can cost more than on a wide face at this coverage. Only a metal atom that is added, bare or in a complex, may bond to spectators, and not if one of its ligands is their like. Any other bond to one counts as another species, and so as another step. Whether such a layer would form, or last at a process's temperature, isn't tested here.", "the_layer_alone_in_rev-vdW-DF2": {"copies_by_their_bonds": {"I to 3 Mo": 3, "I to 2 Mo": 3}}, "known_errors": ["Against 9 binding energies of H, O and small molecules on Ru, Rh and Ir, derived from measurements, the mean absolute error was 0.33 eV (29% of the mean size) in rev-vdW-DF2, 0.49 (43%) in r²SCAN+rVV10, 0.33 (29%) in optB88-vdW and 0.29 (25%) in RPBE. In rev-vdW-DF2, all of them were too strong. RPBE's error is mostly that of NH₃ and two alkanes, which it binds too weakly or not at all. In rev-vdW-DF2, 7 differences between them of over 0.2 eV (0.61 on average) were 25% off, and 100% had the right sign. So rev-vdW-DF2 missed our pass mark (0.2 eV and 25%, with differences under 50% off and 85% right in sign). Trends between faces are barely tested. No measured case had a halogen, a precursor or a large ligand, or was on Mo or a compound.", "That check is of clean faces. Among spectators only two values were checked, water's binding among O on Ru and CO's barrier to burning among O on Rh (with 0.44 of a layer, against the measured 0.5), and the mean absolute error was 0.18 eV (20% of the mean size) in rev-vdW-DF2, 0.33 (37%) in r²SCAN+rVV10, 0.18 (21%) in optB88-vdW and 0.27 (30%) in RPBE. These are too few for a pass.", "A lower arrangement may exist. A fragment that is no step's reactant has seldom had such a start.", "Of 161 random states and tops on covered faces, a search twice as long from another seed found one lower by over 0.1 eV for 29 (18%), by 1.12 eV at most, and only a higher one for 25. It found one for 1 of the 2 that had none.", "In 14 random cases with no spin in the narrower cells, VASP's r²SCAN+rVV10 gave the saddles' heights over their two ends within 0.008 eV of this program's on average (1.0% of their mean size), and 0.04 eV at worst."], "search": "The learned potential PET-MAD relaxed 68 starts, and then 48 changes to the lowest. Another learned potential relaxed the lowest again. DFT relaxed 5 of the proposed structures.", "reaction": "CH3OH(g) → CH3OH*", "its_energy_eV": {"covered": {"rev-vdW-DF2": -0.44, "r²SCAN+rVV10": -0.6, "optB88-vdW": -0.48, "RPBE": 0.42, "range": "1.02 eV, 210% of their mean size (0.16 eV without RPBE)", "signs": "differ, but only by RPBE's"}, "clean": {"rev-vdW-DF2": -1.04, "r²SCAN+rVV10": -1.2, "optB88-vdW": -1.05, "RPBE": -0.45}}, "rise_from_the_clean_face_eV": {"rev-vdW-DF2": 0.6, "r²SCAN+rVV10": 0.6, "optB88-vdW": 0.57, "RPBE": 0.87, "range": "0.30 eV, 45% of their mean size (0.03 eV without RPBE)", "signs": "agree"}, "in_rev-vdW-DF2": {"bonded": "O to 2 Mo", "bonded_on_the_clean_face": "O to 2 Mo", "bonds_to_the_slab_Å": {"O5–Mo(s)": [2.38, 2.4]}, "own_bonds_Å": {"C1–H2": 1.09, "C1–H3": 1.1, "C1–H4": 1.1, "C1–O5": 1.46, "O5–H6": 0.99}, "bader_charge_e": -0.04, "bader_charges_e": {"C1": 0.4, "H2": 0.06, "H3": 0.04, "H4": 0.04, "O5": -1.14, "H6": 0.56}, "work_function_eV": {"the_layer_alone": 4.39, "with_it": 3.96}, "wavenumbers_cm-1": "91 110 147 185 250 294 586 899 1037 1126 1263 1398 1427 1437 2960 3040 3083 3242", "to_the_nearest_spectators_Å": ["H6–I(l) 2.81", "H6–I(l) 2.98", "H2–I(l) 3.00"], "structure_Å": "C1 0.00 0.00 3.05; H2 -0.64 -0.83 3.34; H3 1.03 -0.16 3.41; H4 -0.41 0.95 3.41; O5 0.01 0.03 1.58; H6 0.64 0.73 1.26; Mo(s) -1.74 0.14 -0.02; Mo(s) 0.37 -1.71 -0.03; I(l) 3.22 -0.37 1.19; I(l) -0.62 3.43 1.25; I(l) -3.17 -1.47 1.84"}, "run_times": ["a search for a fragment's layers with the learned potential PET-MAD (78 atoms): 1,413 s on 16 vCPUs (AMD EPYC).", "anneals by molecular dynamics, and relaxations with a learned potential, and not DFT (72 atoms): 88 s on one shared H100.", "relaxations with a learned potential, and not DFT, 2 runs (72 to 78 atoms): 1 s each on one shared H100.", "rev-vdW-DF2 relaxation of a slab in our DFT code, 9 runs (72 to 78 atoms): 96 to 572 s each on 16 vCPUs (AMD EPYC, Intel Xeon).", "rev-vdW-DF2 single point on a slab in our DFT code, with a search for lower electronic states, 3 runs (72 to 78 atoms): 29 to 505 s each on 16 vCPUs (AMD EPYC).", "a search for a fragment's poses with the learned potential PET-MAD (72 atoms): 202 s on 16 vCPUs (Intel Xeon).", "a search for a fragment's poses among spectators with the learned potential PET-MAD (78 atoms): 271 s on 16 vCPUs (Intel Xeon).", "r²SCAN+rVV10 single point on a slab in our DFT code, with a search for lower electronic states, 2 runs (72 to 78 atoms): 181 to 238 s each on 16 vCPUs (AMD EPYC).", "optB88-vdW single point on a slab in our DFT code, with a search for lower electronic states, 2 runs (72 to 78 atoms): 72 to 90 s each on 16 vCPUs (AMD EPYC).", "RPBE single point on a slab in our DFT code, with a search for lower electronic states, 2 runs (72 to 78 atoms): 70 to 99 s each on 16 vCPUs (AMD EPYC, Intel Xeon).", "rev-vdW-DF2 force constants of an adsorbate by finite differences in our DFT code (78 atoms): 939 s on 16 vCPUs (AMD EPYC)."]}